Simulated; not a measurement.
{"formula": "CsBiS2", "space_group": "P2_1/c", "property": "electronic permittivity and Born charges", "method": {"name": "HSE06 perturbation theory, with the ions held, on the structure from r²SCAN+rVV10", "program": "dft", "known_error": "In our tests of HSE06 on 19 crystals without moments, the electronic permittivity was typically 2% from the measured one, and at worst 35% too low."}, "notes": ["The indices and the reflectance, at normal incidence, hold well below the gap and above the vibrations, and the polarisability is by Clausius and Mossotti's relation. A single permittivity is a mean over directions, and the single index and the reflectance follow from the mean electronic permittivity. The principal indices are listed lowest first, and the birefringence is their spread.", "Tensors have x along a and y in the plane of a and b, and a Born tensor is that of the atom at its site's listed position, with a row for each direction of the field. An element's sites are numbered in the structure's order.", "The structure's stability wasn't tested in HSE06.", "The values leave out spin–orbit coupling.", "The remaining notes are on the crystal's structure and ground state.", "Without spin–orbit coupling, the gap in r²SCAN+rVV10 of a compound of Pb, Bi or Po can be far wider than the real one, as it is in PbTe and Bi₂Te₃.", "With spin–orbit coupling a gap in r²SCAN+rVV10 is usually too narrow, so it needn't be nearer the real one than the gap without."], "caution": "Some of these results are doubtful; see the notes after them.", "values": {"electronic_permittivity": 5.24, "refractive_index": 2.29, "principal_refractive_indices": [2.045, 2.366, 2.435], "birefringence": 0.39, "reflectance_below_the_gap": 0.154, "electronic_polarisability_Å3_per_formula_unit": 18.6, "electronic_permittivity_tensor": [[4.18, 0, 0.07], [0, 5.6, 0], [0.07, 0, 5.93]], "born_charges_e": [{"site": "Cs", "mean": 1.43, "tensor": [[1.53, -0.28, 0.07], [-0.07, 1.44, -0.02], [0.1, -0.03, 1.32]]}, {"site": "Bi", "mean": 3.23, "tensor": [[1.53, -0.39, 0.21], [-0.76, 3.86, -1.3], [0.33, -1.03, 4.3]]}, {"site": "S1", "mean": -2.27, "tensor": [[-1.73, 0.21, 0.15], [0.21, -1.69, -1.17], [0.12, -1.16, -3.38]]}, {"site": "S2", "mean": -2.39, "tensor": [[-1.32, -0.24, -0.43], [-0.17, -3.61, -0.15], [-0.55, -0.04, -2.24]]}]}, "structure": {"cell": {"a": 7.756, "b": 9.572, "c": 7.315, "beta": 101.67}, "sites": [["Cs", "4e", 0.1327, 0.0668, 0.285], ["Bi", "4e", 0.4174, 0.6657, 0.3543], ["S", "4e", 0.1903, 0.7477, 0.5376], ["S", "4e", 0.3228, 0.0888, 0.8024]], "relaxed_in": "r²SCAN+rVV10", "starting_structure": "a calculated one from the Materials Project"}, "ground_state": {"method": "r²SCAN+rVV10", "program": "dft", "energy_above_hull_meV_per_atom": 30, "magnetic_order": "none"}, "notes_on_the_results": {"notes": ["Those differ slightly, which adds to the error of any difference between the runs, and can by itself fail a check.", "The field's first k-mesh was too coarse, so HSE06's response is from a finer one.", "The remaining notes are on the crystal's structure and ground state.", "The crystal lies 30 meV per atom above another structure of this formula, one built by analogy with a form of RbBiS₂, in space group R-3m."]}, "run_times": {"this_property": ["HSE06 single point (16 atoms, 8 k-points): 29 s on 16 vCPUs (Intel Xeon).", "HSE06 DFPT permittivity and Born charges with their ground state (16 atoms, 8 k-points): 12 min on 32 vCPUs (Intel Xeon).", "r²SCAN DFPT permittivity and Born charges with their ground state (16 atoms, 8 k-points): 53 s on 16 vCPUs (Intel Xeon).", "r²SCAN DFPT permittivity and Born charges with their ground state (16 atoms, 36 k-points, further k-points of its own for the field's response): 40 s on 16 vCPUs (AMD EPYC).", "HSE06 DFPT permittivity and Born charges with their ground state (16 atoms, 45 k-points, further k-points of its own for the field's response): 3.1 min on 32 vCPUs (Intel Xeon).", "Together these used 8.7 vCPU-hours."]}}